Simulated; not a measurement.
{"formula": "TaC", "space_group": "Fm-3m", "property": "the elastic constants, and the bulk, shear and Young's moduli", "method": {"name": "small strains, starting from the crystal as relaxed in LDA", "program": "our DFT code", "run_in": "LDA", "as_run": ["Our DFT code strained the relaxed crystal, in LDA."], "in_general": "The cell is strained slightly along each independent direction, its atoms are relaxed, and the elastic constants are read from the stresses, in the ground state's own method and magnetic order. The moduli are Hill's means for a dense polycrystal at 0 K. They say how a perfect crystal gives at first, and nothing of when it yields or breaks. Our DFT code, VASP or ABINIT gives the forces and stresses, and our own scripts fit the constants to them. Outside our DFT code they also relax the atoms, and they correct VASP's stress for its cutoff."}, "notes": ["Our DFT code strained the relaxed crystal, in LDA."], "values": {"bulk_modulus_in_GPa": 361, "shear_modulus_in_GPa": 241, "Young's_modulus_in_GPa": 590}, "structure": {"cell": {"a": 4.414}, "sites": [["Ta", "4a", 0, 0, 0], ["C", "4b", 0.5, 0.5, 0.5]], "relaxed_in": "LDA", "starting_structure": "a measured one from the Crystallography Open Database"}, "notes_on_the_results": {"notes": ["Elastic constants in GPa (atoms relaxed under strains of about 2%): C₁₁ = 819, C₁₂ = 132, C₄₄ = 189.", "A polycrystal, by Hill's mean: bulk modulus 361 GPa, shear modulus 241 GPa, Young's modulus 590 GPa, Poisson's ratio 0.23."]}, "run_times": {"this_calculation": ["Our DFT code, LDA relaxation in a fixed cell for the elastic constants, 2 runs (2 atoms, 26×26×26 k-mesh, 1 step): 2 to 3 s each on 16 vCPUs."]}}